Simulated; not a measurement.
{"series": "ZrO2 with n Al on cation sites and n V on cation sites, in a cell of 32 formula units, stress-free", "what_changes": "the number n", "about": "These values are gathered from the members' own records, and the series may have further members that aren't given here. A pair of members is compared in the methods that have both. The methods disagree on it if two put it in opposite orders, each by more than any stated margin, and it's otherwise too close to tell if one is within that margin. Signs are counted likewise. A percentage is null where the mean size is within the margin. Agreement between methods doesn't show that they're right.", "quantities": [{"quantity": "the monoclinic (P2₁/c) phase's energy over the polar phase's, in meV per formula unit", "methods_and_checks": ["DFT, from structures that the learned potential PET-MAD proposed. Each semilocal functional has its own relaxations, and any other method is a single point on those of r²SCAN+rVV10. The nearest checks against measurements follow, for r²SCAN+rVV10. The tetragonal phase's energy over the monoclinic's at 0 K, against the heats of that change in hot HfO2 and ZrO2: 28% too high on 2 values (mark 30%); the change is 98% off. This missed our marks. Whether the dopants with which one lab found a high remanent polarisation (Y, La, Sr, Ba, Nd, Sm and Er) favour polar over monoclinic HfO2, at 6.25%, more than those with a low one (Al, Ga, In, Mg, Co and Ni): 42 of 42 pairs go the right way. This met our marks. The order within either group wasn't tested. Which way HfO2's phases move with more Y, Sr, Ba, Mg or Ce, against experiment: 5 of 6 go the right way. This met our marks. The wrong one is Mg's."], "members": [{"member": "n = 0 (Zr32O64)", "r²SCAN+rVV10": -34.2, "r²SCAN": -50.4, "PBEsol": -52.7, "LDA": -39.5, "HSE06": -62.7, "RPA@r²SCAN": -39.3}, {"member": "n = 1 (Zr30AlVO64)", "r²SCAN+rVV10": -33.7, "r²SCAN": -48.2, "PBEsol": -51.0, "LDA": -39.8, "HSE06": -61.3}, {"member": "n = 2 (Zr28Al2V2O64)", "note": "No value, as the polar phase relaxed to a structure nearer to the tetragonal phase."}, {"member": "n = 3 (Zr26Al3V3O64)", "note": "The polar phase isn't kept in LDA. Its own record lists a doubt. The cell that is listed as the polar phase is strongly distorted, and lies 27% of the way to the tetragonal phase.", "r²SCAN": -52.6, "PBEsol": -51.2, "HSE06": -65.5}]}, {"quantity": "the tetragonal (P4₂/nmc) phase's energy over the polar phase's, in meV per formula unit", "methods_and_checks": ["DFT, from structures that the learned potential PET-MAD proposed. Each semilocal functional has its own relaxations, and any other method is a single point on those of r²SCAN+rVV10. The nearest checks against measurements follow, for r²SCAN+rVV10. The tetragonal phase's energy over the monoclinic's at 0 K, against the heats of that change in hot HfO2 and ZrO2: 28% too high on 2 values (mark 30%); the change is 98% off. This missed our marks. Whether the dopants with which one lab found a high remanent polarisation (Y, La, Sr, Ba, Nd, Sm and Er) favour polar over monoclinic HfO2, at 6.25%, more than those with a low one (Al, Ga, In, Mg, Co and Ni): 42 of 42 pairs go the right way. This met our marks. The order within either group wasn't tested. Which way HfO2's phases move with more Y, Sr, Ba, Mg or Ce, against experiment: 5 of 6 go the right way. This met our marks. The wrong one is Mg's."], "members": [{"member": "n = 0 (Zr32O64)", "r²SCAN+rVV10": 26.8, "r²SCAN": 30.4, "PBEsol": 26.0, "LDA": 10.1, "HSE06": 31.7, "RPA@r²SCAN": 24.3}, {"member": "n = 1 (Zr30AlVO64)", "r²SCAN+rVV10": -8.5, "r²SCAN": -4.3, "PBEsol": -5.0, "LDA": -20.0, "HSE06": -3.8}, {"member": "n = 2 (Zr28Al2V2O64)", "note": "No value, as the polar phase relaxed to a structure nearer to the tetragonal phase."}, {"member": "n = 3 (Zr26Al3V3O64)", "note": "The polar phase isn't kept in LDA. Its own record lists a doubt. The cell that is listed as the polar phase is strongly distorted, and lies 27% of the way to the tetragonal phase. The cell that is listed as tetragonal is so only on average. It has distorted with the cell's own period, and only 50% of the Hf and Zr that could have eight bonds keep them. An undistorted tetragonal phase would lie higher.", "r²SCAN": -49.2, "PBEsol": -45.9, "HSE06": -49.4}]}, {"quantity": "the polar phase's gap, in eV", "methods_and_checks": ["DFT, from structures that the learned potential PET-MAD proposed. Each semilocal functional has its own relaxations, and any other method is a single point on those of r²SCAN+rVV10. The gap counts a defect's level. The nearest checks against measurements follow. The HSE06 gap, against a film of Hf0.5Zr0.5O2: 6% too high on 1 value (mark 10%). This met our marks."], "members": [{"member": "n = 0 (Zr32O64)", "r²SCAN+rVV10": 4.4, "r²SCAN": 4.4, "PBEsol": 3.87, "LDA": 3.9, "HSE06": 5.52, "G₀W₀@r²SCAN": 5.76}, {"member": "n = 1 (Zr30AlVO64)", "r²SCAN+rVV10": 2.04, "r²SCAN": 2.13, "PBEsol": 1.76, "LDA": 1.69, "HSE06": 3.2}, {"member": "n = 2 (Zr28Al2V2O64)", "note": "No value, as the polar phase relaxed to a structure nearer to the tetragonal phase."}, {"member": "n = 3 (Zr26Al3V3O64)", "note": "The polar phase isn't kept in LDA. Its own record lists a doubt. The cell that is listed as the polar phase is strongly distorted, and lies 27% of the way to the tetragonal phase.", "r²SCAN+rVV10": 2.18, "r²SCAN": 2.29, "PBEsol": 1.91, "HSE06": 3.33}], "agreement": {"margin": 0.03, "all methods": {"on_each_member's_sign": {"agree": 3, "disagree": 0}, "on_each_pair's_order": {"agree": 3, "disagree": 0}}, "r²SCAN against r²SCAN+rVV10": {"on_each_member's_sign": {"agree": 3, "disagree": 0}, "on_each_pair's_order": {"agree": 3, "disagree": 0}, "mean_difference": 0.0667, "mean_absolute_difference_as_percent_of_the_mean_size": 2.3, "mean_absolute_difference_in_changes_between_members_as_percent_of_their_mean_size": 4.7}, "PBEsol against r²SCAN+rVV10": {"on_each_member's_sign": {"agree": 3, "disagree": 0}, "on_each_pair's_order": {"agree": 3, "disagree": 0}, "mean_difference": -0.36, "mean_absolute_difference_as_percent_of_the_mean_size": 12.5, "mean_absolute_difference_in_changes_between_members_as_percent_of_their_mean_size": 11.0}, "HSE06 against r²SCAN+rVV10": {"on_each_member's_sign": {"agree": 3, "disagree": 0}, "on_each_pair's_order": {"agree": 3, "disagree": 0}, "mean_difference": 1.14, "mean_absolute_difference_as_percent_of_the_mean_size": 39.8, "mean_absolute_difference_in_changes_between_members_as_percent_of_their_mean_size": 1.7}, "LDA against r²SCAN+rVV10": {"on_each_member's_sign": {"agree": 2, "disagree": 0}, "on_each_pair's_order": {"agree": 1, "disagree": 0}, "mean_difference": -0.425, "mean_absolute_difference_as_percent_of_the_mean_size": 13.2, "mean_absolute_difference_in_changes_between_members_as_percent_of_their_mean_size": 6.4}}}, {"quantity": "the barrier to uniform reversal by the tetragonal structure, in meV per formula unit", "methods_and_checks": ["DFT, from structures that the learned potential PET-MAD proposed. Each semilocal functional has its own relaxations, and any other method is a single point on those of r²SCAN+rVV10. A barrier is its top over the starting state, so it leaves out the larger climb from any lower structure on the way. Barriers have no measured values. The nearest checks against measurements follow, for r²SCAN+rVV10. The steepest slope of a uniform reversal's energy against its polarisation, on the route where it's least, against the coercive fields along c of (111) HfO2 films with Ce, Y or Zr: 7.7 times as large on 5 values (mark 50%). This missed our marks. Films switch by nuclei and moving walls."], "members": [{"member": "n = 0 (Zr32O64)", "r²SCAN+rVV10": 42.2, "r²SCAN": 40.8, "PBEsol": 41.5, "LDA": 39.0, "HSE06": 41.1, "RPA@r²SCAN": 45.6}, {"member": "n = 1 (Zr30AlVO64)", "r²SCAN+rVV10": 20.5, "r²SCAN": 18.6, "PBEsol": 22.2, "LDA": 23.5, "HSE06": 18.1}, {"member": "n = 2 (Zr28Al2V2O64)", "note": "No value, as the polar phase relaxed to a structure nearer to the tetragonal phase."}, {"member": "n = 3 (Zr26Al3V3O64)", "note": "No value, as the reversed state relaxed to a structure nearer to the tetragonal phase."}], "agreement": {"margin": 2.0, "all methods": {"on_each_member's_sign": {"agree": 2, "disagree": 0}, "on_each_pair's_order": {"agree": 1, "disagree": 0}}, "r²SCAN against r²SCAN+rVV10": {"on_each_member's_sign": {"agree": 2, "disagree": 0}, "on_each_pair's_order": {"agree": 1, "disagree": 0}, "mean_difference": -1.65, "mean_absolute_difference_as_percent_of_the_mean_size": 5.3, "mean_absolute_difference_in_changes_between_members_as_percent_of_their_mean_size": 2.3}, "PBEsol against r²SCAN+rVV10": {"on_each_member's_sign": {"agree": 2, "disagree": 0}, "on_each_pair's_order": {"agree": 1, "disagree": 0}, "mean_difference": 0.5, "mean_absolute_difference_as_percent_of_the_mean_size": 3.8, "mean_absolute_difference_in_changes_between_members_as_percent_of_their_mean_size": 11.1}, "LDA against r²SCAN+rVV10": {"on_each_member's_sign": {"agree": 2, "disagree": 0}, "on_each_pair's_order": {"agree": 1, "disagree": 0}, "mean_difference": -0.1, "mean_absolute_difference_as_percent_of_the_mean_size": 9.9, "mean_absolute_difference_in_changes_between_members_as_percent_of_their_mean_size": 28.6}, "HSE06 against r²SCAN+rVV10": {"on_each_member's_sign": {"agree": 2, "disagree": 0}, "on_each_pair's_order": {"agree": 1, "disagree": 0}, "mean_difference": -1.75, "mean_absolute_difference_as_percent_of_the_mean_size": 5.6, "mean_absolute_difference_in_changes_between_members_as_percent_of_their_mean_size": 6.0}}}, {"quantity": "the barrier to uniform reversal across the cation planes, in meV per formula unit", "methods_and_checks": ["DFT, from structures that the learned potential PET-MAD proposed. Each semilocal functional has its own relaxations, and any other method is a single point on those of r²SCAN+rVV10. A barrier is its top over the starting state, so it leaves out the larger climb from any lower structure on the way. Barriers have no measured values. The nearest checks against measurements follow, for r²SCAN+rVV10. The steepest slope of a uniform reversal's energy against its polarisation, on the route where it's least, against the coercive fields along c of (111) HfO2 films with Ce, Y or Zr: 7.7 times as large on 5 values (mark 50%). This missed our marks. Films switch by nuclei and moving walls."], "members": [{"member": "n = 0 (Zr32O64)", "r²SCAN+rVV10": 129.1, "r²SCAN": 142.4, "PBEsol": 134.8, "LDA": 130.7, "HSE06": 163.8, "RPA@r²SCAN": 144.0}, {"member": "n = 1 (Zr30AlVO64)", "r²SCAN+rVV10": 125.1, "r²SCAN": 141.5, "PBEsol": 127.4, "LDA": 119.1, "HSE06": 163.0}, {"member": "n = 2 (Zr28Al2V2O64)", "note": "No value, as the polar phase relaxed to a structure nearer to the tetragonal phase."}, {"member": "n = 3 (Zr26Al3V3O64)", "note": "No value, as the reversed state relaxed to a structure nearer to the tetragonal phase."}], "agreement": {"margin": 2.0, "all methods": {"on_each_member's_sign": {"agree": 2, "disagree": 0}, "on_each_pair's_order": {"agree": 0, "disagree": 0, "too_close_to_tell": 1}}, "r²SCAN against r²SCAN+rVV10": {"on_each_member's_sign": {"agree": 2, "disagree": 0}, "on_each_pair's_order": {"agree": 0, "disagree": 0, "too_close_to_tell": 1}, "mean_difference": 14.9, "mean_absolute_difference_as_percent_of_the_mean_size": 11.7, "mean_absolute_difference_in_changes_between_members_as_percent_of_their_mean_size": 77.5}, "PBEsol against r²SCAN+rVV10": {"on_each_member's_sign": {"agree": 2, "disagree": 0}, "on_each_pair's_order": {"agree": 1, "disagree": 0}, "mean_difference": 4.0, "mean_absolute_difference_as_percent_of_the_mean_size": 3.1, "mean_absolute_difference_in_changes_between_members_as_percent_of_their_mean_size": 85.0}, "LDA against r²SCAN+rVV10": {"on_each_member's_sign": {"agree": 2, "disagree": 0}, "on_each_pair's_order": {"agree": 1, "disagree": 0}, "mean_difference": -2.2, "mean_absolute_difference_as_percent_of_the_mean_size": 3.0, "mean_absolute_difference_in_changes_between_members_as_percent_of_their_mean_size": 190.0}, "HSE06 against r²SCAN+rVV10": {"on_each_member's_sign": {"agree": 2, "disagree": 0}, "on_each_pair's_order": {"agree": 0, "disagree": 0, "too_close_to_tell": 1}, "mean_difference": 36.3, "mean_absolute_difference_as_percent_of_the_mean_size": 28.6, "mean_absolute_difference_in_changes_between_members_as_percent_of_their_mean_size": 80.0}}}, {"quantity": "the barrier on the lowest free path found, in meV per formula unit", "methods_and_checks": ["DFT, from structures that the learned potential PET-MAD proposed. Each semilocal functional has its own relaxations, and any other method is a single point on those of r²SCAN+rVV10. A barrier is its top over the starting state, so it leaves out the larger climb from any lower structure on the way. On a free path the rows of atoms needn't reverse in step, so its barrier depends on the cell's size. The main method is r²SCAN+rVV10. The other methods have only the saddle that is highest in the main one. Barriers have no measured values. The nearest checks against measurements follow, for r²SCAN+rVV10. The steepest slope of a uniform reversal's energy against its polarisation, on the route where it's least, against the coercive fields along c of (111) HfO2 films with Ce, Y or Zr: 7.7 times as large on 5 values (mark 50%). This missed our marks. Films switch by nuclei and moving walls."], "members": [{"member": "n = 0 (Zr32O64)", "note": "Its rows are in step at its top.", "r²SCAN+rVV10": 42.2, "r²SCAN": 40.8, "PBEsol": 41.6, "LDA": 38.3, "HSE06": 40.9}, {"member": "n = 1 (Zr30AlVO64)", "r²SCAN+rVV10": 8.5, "r²SCAN": 7.6, "PBEsol": 11.2, "LDA": 9.3, "HSE06": 7.5}, {"member": "n = 2 (Zr28Al2V2O64)", "note": "No value, as the polar phase relaxed to a structure nearer to the tetragonal phase."}, {"member": "n = 3 (Zr26Al3V3O64)", "note": "No value, for a reason that its own record gives."}], "agreement": {"margin": 2.0, "all methods": {"on_each_member's_sign": {"agree": 2, "disagree": 0}, "on_each_pair's_order": {"agree": 1, "disagree": 0}}, "r²SCAN against r²SCAN+rVV10": {"on_each_member's_sign": {"agree": 2, "disagree": 0}, "on_each_pair's_order": {"agree": 1, "disagree": 0}, "mean_difference": -1.15, "mean_absolute_difference_as_percent_of_the_mean_size": 4.5, "mean_absolute_difference_in_changes_between_members_as_percent_of_their_mean_size": 1.5}, "PBEsol against r²SCAN+rVV10": {"on_each_member's_sign": {"agree": 2, "disagree": 0}, "on_each_pair's_order": {"agree": 1, "disagree": 0}, "mean_difference": 1.05, "mean_absolute_difference_as_percent_of_the_mean_size": 6.5, "mean_absolute_difference_in_changes_between_members_as_percent_of_their_mean_size": 9.8}, "LDA against r²SCAN+rVV10": {"on_each_member's_sign": {"agree": 2, "disagree": 0}, "on_each_pair's_order": {"agree": 1, "disagree": 0}, "mean_difference": -1.55, "mean_absolute_difference_as_percent_of_the_mean_size": 9.3, "mean_absolute_difference_in_changes_between_members_as_percent_of_their_mean_size": 13.9}, "HSE06 against r²SCAN+rVV10": {"on_each_member's_sign": {"agree": 2, "disagree": 0}, "on_each_pair's_order": {"agree": 1, "disagree": 0}, "mean_difference": -1.15, "mean_absolute_difference_as_percent_of_the_mean_size": 4.5, "mean_absolute_difference_in_changes_between_members_as_percent_of_their_mean_size": 0.9}}}, {"quantity": "the polarisation that reverses by the tetragonal structure, in μC/cm²", "methods_and_checks": ["DFT, from structures that the learned potential PET-MAD proposed. Each semilocal functional has its own relaxations, and any other method is a single point on those of r²SCAN+rVV10. The nearest checks against measurements follow, for r²SCAN+rVV10. The polarisation by the tetragonal route, against spontaneous ones inferred from Y-doped HfO2 films: 12% off on 3 values (mark 20%). This met our marks. That polarisation, against √3 times the remanent one of (111) HfO2 films with Ce, Y or Zr: 2.1 times as large on 5 values (mark 20%); the changes are 46% off; 2 of 2 go the right way. This missed our marks. A remanent value counts only the part of a film that is polar and switches."], "members": [{"member": "n = 0 (Zr32O64)", "r²SCAN+rVV10": 53.7, "r²SCAN": 51.7, "PBEsol": 54.5, "LDA": 56.4}, {"member": "n = 1 (Zr30AlVO64)", "r²SCAN+rVV10": 46.0, "r²SCAN": 43.1, "PBEsol": 47.6, "LDA": 50.6}, {"member": "n = 2 (Zr28Al2V2O64)", "note": "No value, as the polar phase relaxed to a structure nearer to the tetragonal phase."}, {"member": "n = 3 (Zr26Al3V3O64)", "note": "No value, as the reversed state relaxed to a structure nearer to the tetragonal phase."}], "agreement": {"margin": 0.3, "all methods": {"on_each_member's_sign": {"agree": 2, "disagree": 0}, "on_each_pair's_order": {"agree": 1, "disagree": 0}}, "r²SCAN against r²SCAN+rVV10": {"on_each_member's_sign": {"agree": 2, "disagree": 0}, "on_each_pair's_order": {"agree": 1, "disagree": 0}, "mean_difference": -2.45, "mean_absolute_difference_as_percent_of_the_mean_size": 4.9, "mean_absolute_difference_in_changes_between_members_as_percent_of_their_mean_size": 11.7}, "PBEsol against r²SCAN+rVV10": {"on_each_member's_sign": {"agree": 2, "disagree": 0}, "on_each_pair's_order": {"agree": 1, "disagree": 0}, "mean_difference": 1.2, "mean_absolute_difference_as_percent_of_the_mean_size": 2.4, "mean_absolute_difference_in_changes_between_members_as_percent_of_their_mean_size": 10.4}, "LDA against r²SCAN+rVV10": {"on_each_member's_sign": {"agree": 2, "disagree": 0}, "on_each_pair's_order": {"agree": 1, "disagree": 0}, "mean_difference": 3.65, "mean_absolute_difference_as_percent_of_the_mean_size": 7.3, "mean_absolute_difference_in_changes_between_members_as_percent_of_their_mean_size": 24.7}}}, {"quantity": "the polarisation that reverses across the cation planes, in μC/cm²", "methods_and_checks": ["DFT, from structures that the learned potential PET-MAD proposed. Each semilocal functional has its own relaxations, and any other method is a single point on those of r²SCAN+rVV10. The nearest checks against measurements follow, for r²SCAN+rVV10. The polarisation by the tetragonal route, against spontaneous ones inferred from Y-doped HfO2 films: 12% off on 3 values (mark 20%). This met our marks. That polarisation, against √3 times the remanent one of (111) HfO2 films with Ce, Y or Zr: 2.1 times as large on 5 values (mark 20%); the changes are 46% off; 2 of 2 go the right way. This missed our marks. A remanent value counts only the part of a film that is polar and switches."], "members": [{"member": "n = 0 (Zr32O64)", "r²SCAN+rVV10": 66.5, "r²SCAN": 67.8, "PBEsol": 66.2, "LDA": 66.1}, {"member": "n = 1 (Zr30AlVO64)", "r²SCAN+rVV10": 74.9, "r²SCAN": 77.0, "PBEsol": 73.9, "LDA": 73.0}, {"member": "n = 2 (Zr28Al2V2O64)", "note": "No value, as the polar phase relaxed to a structure nearer to the tetragonal phase."}, {"member": "n = 3 (Zr26Al3V3O64)", "note": "No value, as the reversed state relaxed to a structure nearer to the tetragonal phase."}], "agreement": {"margin": 0.3, "all methods": {"on_each_member's_sign": {"agree": 2, "disagree": 0}, "on_each_pair's_order": {"agree": 1, "disagree": 0}}, "r²SCAN against r²SCAN+rVV10": {"on_each_member's_sign": {"agree": 2, "disagree": 0}, "on_each_pair's_order": {"agree": 1, "disagree": 0}, "mean_difference": 1.7, "mean_absolute_difference_as_percent_of_the_mean_size": 2.4, "mean_absolute_difference_in_changes_between_members_as_percent_of_their_mean_size": 9.5}, "PBEsol against r²SCAN+rVV10": {"on_each_member's_sign": {"agree": 2, "disagree": 0}, "on_each_pair's_order": {"agree": 1, "disagree": 0}, "mean_difference": -0.65, "mean_absolute_difference_as_percent_of_the_mean_size": 0.9, "mean_absolute_difference_in_changes_between_members_as_percent_of_their_mean_size": 8.3}, "LDA against r²SCAN+rVV10": {"on_each_member's_sign": {"agree": 2, "disagree": 0}, "on_each_pair's_order": {"agree": 1, "disagree": 0}, "mean_difference": -1.15, "mean_absolute_difference_as_percent_of_the_mean_size": 1.6, "mean_absolute_difference_in_changes_between_members_as_percent_of_their_mean_size": 17.9}}}]}